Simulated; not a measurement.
{"formula": "Sr6Bi3As", "space_group": "P2_1/c", "property": "orbital make-up of the electronic states", "method": {"name": "r²SCAN+rVV10, with Löwdin's projections of the states", "program": "our DFT code", "known_error": "In our tests on 61 crystals, our DFT code and VASP agreed within 0.05 eV on a centre and 1 point on a share nine times in ten, but another choice of orbitals often changes a share by 10 to 60% of itself, and typically moves a centre by 0.1 eV, or by 0.3 for an early metal's d and 0.7 for a metal's p."}, "notes": ["Our DFT code projects the states on free atoms' orbitals, made orthogonal by Löwdin's method, and our own script averages over energy, so counts and shares are approximate.", "A shell's centre is the mean energy of the middle 80% of its filled states, over all its element's atoms, and its marks are the means around their 10% and 90% points. Its count includes its share of the bonds, so a formally empty shell has one too.", "Energies are from the valence-band top, and states are counted down to −17 eV. A shell may have gaps between its marks, so its centre is a mean and needn't be a level. Weight in a distant band can pull a mark far out, and the centre too.", "The shares of the highest filled and the lowest empty state are means over any states that are degenerate with them. Those within 0.3 eV can differ, since a flatter band nearby can outweigh that state.", "The empty d shell of Sr is projected on for the shares, and not for the counts.", "The d shell of Sr is wide enough to take in part of the neighbours' states, so its weight in the filled states can be too high.", "These states are calculated without spin–orbit coupling, which would split Bi 6p, and could mix or swap the make-up of the band edges.", "The remaining notes are on the crystal's structure and ground state.", "The ground state's two gaps alone don't show whether spin–orbit coupling has inverted the bands.", "Without spin–orbit coupling, the gap in r²SCAN+rVV10 of a compound of Pb, Bi or Po can be far wider than the real one, as it is in PbTe and Bi₂Te₃.", "With spin–orbit coupling a gap in r²SCAN+rVV10 is usually too narrow, unless the bands are inverted, so it needn't be nearer the real one than the gap without."], "caution": "Some of these results are doubtful; see the notes after them.", "structure": {"cell": {"a": 8.104, "b": 8.693, "c": 14.028, "beta": 124.89}, "sites": [["Sr", "4e", 0.1288, 0.1803, 0.4355], ["Sr", "4e", 0.2525, 0.6983, 0.4281], ["Sr", "4e", 0.4008, 0.0692, 0.2587], ["Bi", "2a", 0, 0, 0], ["Bi", "4e", 0.2222, 0.0788, 0.7477], ["As", "2d", 0.5, 0, 0.5]], "relaxed_in": "r²SCAN+rVV10", "starting_structure": "a calculated one from the Alexandria database"}, "values": {"filled_shells": {"Bi 6s": {"electrons_per_atom": 1.8, "centre_eV": -9.52, "lower_mark_eV": -9.7, "upper_mark_eV": -9.4}, "Bi 6p": {"electrons_per_atom": 4.9, "centre_eV": -0.91, "lower_mark_eV": -1.9, "upper_mark_eV": -0.2}, "As 4s": {"electrons_per_atom": 1.8, "centre_eV": -9.32, "lower_mark_eV": -9.5, "upper_mark_eV": -9.1}, "As 4p": {"electrons_per_atom": 5.0, "centre_eV": -1.29, "lower_mark_eV": -2.1, "upper_mark_eV": -0.5}}, "shares_within_0.3_eV_of_the_valence_band_top_percent": {"Bi 6p": 67, "Sr 4d": 26, "As 4p": 4, "the rest": 3}, "shares_within_0.3_eV_of_the_conduction_band_bottom_percent": {"Sr 4d": 22, "Bi 6s": 14, "Bi 6p": 10, "As 4s": 3, "As 4p": 1, "the rest": 50}, "shares_of_the_highest_filled_state_percent": {"Bi 6p": 66, "Sr 4d": 28, "As 4p": 4, "the rest": 2}, "shares_of_the_lowest_empty_state_percent": {"Bi 6s": 17, "Sr 4d": 16, "Bi 6p": 4, "As 4s": 4, "the rest": 59}}, "ground_state": {"method": "r²SCAN+rVV10", "program": "our DFT code", "energy_above_hull_meV_per_atom": 54, "magnetic_order": "none"}, "notes_on_the_results": {"notes": ["At the conduction-band bottom the band is so light that few k-points lie near it, so the shares within 0.3 eV of it may be off by 10 points.", "The rest of the states lies in shells that aren't named, such as most elements' outer s, or in no orbital, as between the atoms. At the conduction-band bottom it is so large that the named shells are a poor description. Most metals' empty p shells aren't projected on, so their neighbours' counts and shares take in part of that weight."]}, "run_times": {"this_property": ["Our DFT code, r²SCAN+rVV10 single point with density of states, 2 runs (20 atoms, 48 k-points, 245-point k-mesh for the density of states): 99 s to 2.0 min each on 16 vCPUs (AMD EPYC).", "Of these, the runs added for the analysis of the shells (methods run: r²SCAN+rVV10) used 26 vCPU-minutes.", "Of these, the runs added for the analysis of the band edges (methods run: r²SCAN+rVV10) used 31 vCPU-minutes.", "A calculation may also rest on runs that weren't added for it."]}}